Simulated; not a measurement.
{"formula": "C4H6N2O4S", "space_group": "P-1", "property": "relaxed structure and formation energy", "method": {"name": "r²SCAN+rVV10", "program": "dft", "known_error": "On molecular and organic crystals with hydrogen in our tests, none with a Hubbard U, it put 14 formation energies 0.1 eV per atom below their measured enthalpies, and made volumes 5% too small, on average. Its competing phases and elements may have used any of our builds. Put on one zero, their energies agreed within 0.13 meV per atom in nine of ten, but about one magnetic run in fifty ended in another state."}, "notes": ["The hull is built from a list of measured and predicted phases of these elements, in the same method. Most of those were relaxed by a learned potential and then loosely by DFT, which in a few left the potential's cell as it was.", "The formation energy leaves out zero-point energy, which matters with so much hydrogen, and in our tests those of compounds rich in N–H bonds lay 0.06 to 0.19 eV per atom below their measured enthalpies.", "The cohesive energy is relative to free atoms, and not to free molecules.", "An organic compound can lie far above the hull and still keep, since its bonds change only over high barriers.", "The groups are judged by their atoms' distances, and leave out bonds to metals.", "A label such as C1 counts that element's sites, in the structure's order.", "The formation energy is relative to graphite, H₂ molecules, O₂ molecules, N₂ molecules and orthorhombic S₈.", "Another structure of this formula may hold other molecules, as an isomer does, and then isn't a form of the same compound.", "In a crystal of molecules, the gap in r²SCAN+rVV10 was typically 35 to 45% narrower than by G₀W₀ in our tests."], "values": {"formation_energy_eV_per_atom": -0.521, "energy_above_hull_meV_per_atom": 214, "cohesive_energy_eV_per_atom": 4.58, "band_gap_eV": 2.63, "gap_is_direct": true, "least_direct_gap_eV": 2.63, "density_g_per_cm3": 1.91, "volume_Å3_per_atom": 9.09, "magnetic_order": "none", "covalent_groups_of_non_metals_per_formula_unit": {"C4H5N2": 1, "HSO4": 1}, "dimensions_of_bonding": 0, "is_polar": false, "nearest_neighbours_Å": {"H–O": 1.02, "H–N": 1.06, "C–H": 1.08, "C–N": 1.33, "O–S": 1.45}, "neighbours": {"C1, C2, C3, C4, C5, C6, C7 and C8": "1 H at 1.08 Å, 1 N at 1.33 to 1.34 Å and 1 C at 1.38 Å (N–C–C 118 to 122°)", "H1, H2, H5, H6, H8, H9, H10 and H11": "1 C at 1.08 Å", "H3 and H12": "1 O at 1.02 Å, facing 1 N at 1.66 to 1.68 Å (O–H···N 173 to 175°)", "H4 and H7": "1 N at 1.06 Å, facing 1 O at 1.60 to 1.61 Å (N–H···O 171 to 178°)", "O1 and O5": "1 H at 1.02 Å and 1 S at 1.59 to 1.60 Å", "O2, O3, O4, O6, O7 and O8": "1 S at 1.45 to 1.48 Å", "N1 and N3": "2 C at 1.33 Å (119° apart)", "N2 and N4": "1 H at 1.06 Å and 2 C at 1.33 to 1.34 Å (C–N–C 122°)", "S1 and S2": "4 O at 1.45 to 1.60 Å"}, "lowest_mixture_of_other_formulas": [{"formula": "NH4HCO3", "space_group": "Pccn", "share_of_atoms": 0.588, "formation_energy_eV_per_atom": -0.965, "structure_is_from": "the Materials Project"}, {"formula": "C3H3O3N3", "space_group": "C2/c", "share_of_atoms": 0.235, "formation_energy_eV_per_atom": -0.711, "structure_is_from": "the Materials Project"}, {"formula": "C", "share_of_atoms": 0.118}, {"formula": "S", "share_of_atoms": 0.059}], "energy_above_that_mixture_meV_per_atom": 214}, "measured": ["Measured at 100 K: a = 5.355 Å, b = 7.483 Å, c = 16.506 Å, α = 86.48°, β = 88.11° and γ = 77.49° (Budzianowski et al., Acta Crystallographica B, 2010; COD 2104781). The relaxed volume is 4.0% smaller. In the measured cell, the relaxed fractional coordinates put every atom but H within 0.09 Å of its measured place, and every H within 0.30 Å. A measured place of H is often rough, above all where it was found with X-rays, which hardly see H and put it too near the atom that it is bonded to.", "Measured: volume 9.48 Å³/atom (100 K, diffraction)."], "structure": {"cell": {"a": 5.242, "b": 7.399, "c": 16.416, "alpha": 86.34, "beta": 88.01, "gamma": 76.8}, "sites": [["C", "2i", 0.0162, 0.3207, 0.3124], ["C", "2i", 0.0281, 0.765, 0.5267], ["C", "2i", 0.1048, 0.8477, 0.1502], ["C", "2i", 0.1515, 0.8366, 0.067], ["C", "2i", 0.1675, 0.3269, 0.9425], ["C", "2i", 0.1686, 0.3772, 0.3686], ["C", "2i", 0.1846, 0.8229, 0.5811], ["C", "2i", 0.2181, 0.3198, 0.8593], ["H", "2i", 0.0304, 0.3498, 0.2472], ["H", "2i", 0.0451, 0.7977, 0.4618], ["H", "2i", 0.0995, 0.7442, 0.9214], ["H", "2i", 0.1165, 0.2244, 0.7515], ["H", "2i", 0.2111, 0.9156, 0.1893], ["H", "2i", 0.2777, 0.3944, 0.9808], ["H", "2i", 0.2764, 0.8174, 0.7032], ["H", "2i", 0.2987, 0.8997, 0.0368], ["H", "2i", 0.3064, 0.4607, 0.3488], ["H", "2i", 0.3299, 0.9022, 0.5637], ["H", "2i", 0.3661, 0.3798, 0.8277], ["H", "2i", 0.3289, 0.3773, 0.5222], ["O", "2i", 0.1617, 0.7473, 0.862], ["O", "2i", 0.1836, 0.205, 0.6562], ["O", "2i", 0.3745, 0.4126, 0.1281], ["O", "2i", 0.3924, 0.9344, 0.403], ["O", "2i", 0.4246, 0.3987, 0.5724], ["O", "2i", 0.426, 0.7147, 0.2947], ["O", "2i", 0.4774, 0.8441, 0.7712], ["O", "2i", 0.4799, 0.9046, 0.9148], ["N", "2i", 0.017, 0.7496, 0.0214], ["N", "2i", 0.0783, 0.233, 0.8153], ["N", "2i", 0.1471, 0.3329, 0.448], ["N", "2i", 0.1555, 0.7784, 0.6604], ["S", "2i", 0.4531, 0.226, 0.6366], ["S", "2i", 0.4571, 0.771, 0.856]], "relaxed_in": "r²SCAN+rVV10", "before_relaxation": {"source": "a measured one from the Crystallography Open Database", "space_group": "P-1", "cell": {"a": 5.355, "b": 7.483, "c": 16.506, "alpha": 86.48, "beta": 88.11, "gamma": 77.49}, "sites": [["C", "2i", 0.0179, 0.3176, 0.3129], ["C", "2i", 0.0298, 0.7657, 0.5273], ["C", "2i", 0.1108, 0.8466, 0.1513], ["C", "2i", 0.1566, 0.8372, 0.0693], ["C", "2i", 0.1576, 0.3229, 0.9411], ["C", "2i", 0.1661, 0.3724, 0.3689], ["C", "2i", 0.1831, 0.8214, 0.5814], ["C", "2i", 0.2089, 0.3154, 0.8587], ["H", "2i", 0.0363, 0.3474, 0.2566], ["H", "2i", 0.0483, 0.796, 0.471], ["H", "2i", 0.096, 0.757, 0.916], ["H", "2i", 0.115, 0.235, 0.761], ["H", "2i", 0.208, 0.9069, 0.1833], ["H", "2i", 0.2546, 0.3838, 0.9729], ["H", "2i", 0.259, 0.801, 0.689], ["H", "2i", 0.2865, 0.8921, 0.0447], ["H", "2i", 0.2872, 0.4426, 0.3506], ["H", "2i", 0.3078, 0.8885, 0.5631], ["H", "2i", 0.3389, 0.3699, 0.8339], ["H", "2i", 0.369, 0.374, 0.527], ["O", "2i", 0.1677, 0.7423, 0.8625], ["O", "2i", 0.1914, 0.2046, 0.6572], ["O", "2i", 0.3839, 0.4132, 0.1268], ["O", "2i", 0.3986, 0.9288, 0.4028], ["O", "2i", 0.4252, 0.3966, 0.574], ["O", "2i", 0.4264, 0.7147, 0.2955], ["O", "2i", 0.473, 0.8345, 0.7722], ["O", "2i", 0.4774, 0.9006, 0.9131], ["N", "2i", 0.0219, 0.7519, 0.0228], ["N", "2i", 0.0713, 0.2297, 0.8148], ["N", "2i", 0.1452, 0.3303, 0.4478], ["N", "2i", 0.1524, 0.7789, 0.6597], ["S", "2i", 0.4535, 0.2267, 0.6365], ["S", "2i", 0.4542, 0.7665, 0.8561]]}}, "notes_on_the_results": {"notes": ["DFT reaches this structure both by itself and after a learned potential has taken the relaxation's first steps. No distortion of lower symmetry was looked for, except any that an order of spins or orbitals brings, so the crystal may be unstable against one.", "The strongest bonds, judged by their lengths, form separate C₄H₅N₂ and HSO₄ groups, and the shortest contact between those is H–O at 1.60 Å. Between atoms other than H it is O–N at 2.66 Å.", "Another structure of this formula, a measured one (COD 2104780) in space group P2_12_12_1, lies 4 meV per atom above the crystal, which counts as a tie, and its volume is about 3% larger.", "The relaxed crystal is itself among the listed phases, and the Materials Project or the COD lists a sample in its space group.", "No moments survive from a start with parallel spins.", "The band gap is direct, at the zone-boundary point k = (0.5, 0, 0.5). The valence bands are as high at the zone-boundary point k = (0.5, 0.5, 0.5), to within 0.01 eV. The conduction bands are as low at the zone-boundary point k = (0.5, 0, 0), to within 0.01 eV. Here k is in the reciprocal axes of the conventional cell."]}, "run_times": {"relaxation_and_ground_state": ["The learned potential PET-MAD, first guess at the structure, which DFT may not use (68 atoms): 28 s on 4 vCPUs (Intel Xeon).", "r²SCAN+rVV10 single point, 2 runs (68 atoms, 18 k-points, spin-polarised): 18 to 34 s each on 16 vCPUs (Intel Xeon).", "r²SCAN+rVV10 relaxation, 3 runs (68 atoms): from 39 s (12 k-points, 10 steps) to 56 s (18 k-points, 11 steps) on 16 vCPUs (Intel Xeon), summing to 2.4 min.", "r²SCAN+rVV10 single point with band energies, 2 runs (68 atoms, 18 k-points): 36 s (bands at 53 k-points) and 43 s (bands at 72 k-points) on 16 vCPUs (Intel Xeon).", "Together these used 75 vCPU-minutes."]}}